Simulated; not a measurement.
{"what": "the F 1s and N 1s XPS lines at a defect", "defect": "a dangling bond on N, backed by two Si", "passivant": "F", "place": "4.5 Å into the amorphous Si₄O₅N₂ from interface 2, Si(001) under Si₄O₅N₂", "stack": "Si₄O₅N₂ on Si(001)", "series": ["XPS lines: F on the dangling bonds in a stack of Si₄O₅N₂ on Si(001)"], "model": "The clean cell has 236 atoms and is 11.5 × 11.5 Å in the plane. It repeats 18 Å of Si and 11 Å of amorphous Si₄O₅N₂, with no vacuum. In the plane the Si has r²SCAN's lattice constant (a = 5.444 Å). The film is one small, fully bonded network of about 2.4 g/cm³, which stands in for the glass. The channel's atoms with one, two and three bonds to O or N number 4, 4 and 1 at interface 1, and 4, 5 and 3 at interface 2. The cell is one of 48 networks that were annealed by switching bonds under a model of springs, with six H atoms on chosen sorts of site. The learned potential PET-MAD relaxed the lowest, and r²SCAN chose among eight for a low energy, a clean gap, a small field in the channel and a usual density. The cell was aged until 47 anneals and pushes with PET-MAD proposed nothing that r²SCAN put 0.01 eV lower. r²SCAN then relaxed its atoms and its period. A real interface has many local structures, and this is only one.", "method": "XPS binding energies by ΔSCF in VASP 6.6.1, with plane waves to 420 eV and PAW potentials, in the screened hybrid HSE06, the meta-GGA r²SCAN and the GGA PBEsol, each self-consistent. A binding energy is the total energy with one core electron taken from one atom, less the ground state's, with the atoms held. The valence electrons relax about the hole. The hole is spherical and has no spin, and the other core electrons are frozen, so there are no multiplets, spin–orbit splittings, satellites or widths. The structures were relaxed beforehand in our DFT code's HSE06. The runs have the one k-point (¼, ¼, ¼). The electron leaves the cell, and the hole's periodic images are removed by this study's own solution of Komsa and Pasquarello's model, with the layers' calculated optical permittivities. That leaves a lone hole at its nearest interface, with the thick layer on each side going on for ever, and with any layer of under 8.5 Å between them as it is. No layer has free carriers. The defect has the lowest form that a search found near its site, from starts that were built by rule or proposed by learned potentials. It's named as it was built, and its bonds show what it became. Only a few of the added and near atoms have a hole. Most near ones were picked for a bond to an added atom or for the largest change of their potential in our DFT code, so they aren't typical. Each charge has the spin that a search for lower electronic states found in our DFT code, and keeps it with the hole. Of the charges that stayed at the defect, those given are up to three that HSE06 has lowest as the Fermi level crosses the gap of Si, with the one at its top, and the neutral one of a bare O vacancy. None under −4 was tried, and those over +4 only for some impurities and added protons. The defect's own images are removed by that model too, with static permittivities, and its cell is lined up with the clean stack at the far atoms. The PAW files are F, H, N, O and Si_GW. VASP's warning from BRMIX comes once, as a charged cell's run starts from neutral atoms' densities, and is harmless there. Where mixing didn't settle, a run went on by direct minimisation, and any error from FEXCP is that first try's.", "known_errors": "Against measurements, this study's HSE06 values (r²SCAN's at metals) were off on average by 0.32 eV (28.4%) in 55 shifts of atoms at interfaces or defects (with the right sign in 50 of the 51 of 0.3 eV or more), 0.33 eV (12.1%) in 16 shifts between layers (with the right sign in 16 of the 16 of 0.3 eV or more) and 0.42 eV (42% of a typical shift of 1 eV) in 38 lines counted from another element's or from a metal's Fermi level. Our marks are 25% with nine right signs in ten for each of the first two groups, and 0.5 eV for the third. By those, the first misses. Without GeO₂'s values, whose miss led us to change Ge's PAW file, the first group was 0.29 eV (26.6%) off, and the first misses. 49 more measured values have no calculated one. A measured peak's assignment to a bonding is itself often inferred, and some were measured on another shell, as Ga's and Ge's 3d. As a test of the frozen core, HSE06's shifts between gas molecules were set against all-electron ΔSCF in PySCF: F 1s was, on average over 9 shifts, 0.05 eV (3%) off, mostly too large; N 1s was, on average over 5 shifts, 0.07 eV (2%) off. In r²SCAN, a cell of twice the area moved six shifts in three clean stacks by up to 0.04 eV (4% of a shift of 1 eV), and a 4 × 4 mesh of k-points by up to 0.01. A shift between two layers includes this model's interface dipole. Its error can only be judged from the band offsets, which have the functional's own error too. Over this study's defects the size checks average 0.02, 0.03 and 0.07 eV at charges 0, ±1 and ±2 (about 9, 3 and 6% of the initial-state changes), though far-reaching forms have none. At ±3 and ±4, where few have one, the correction for the defect's images averages 0.4 eV (25%). No higher charge has one, so those are the least sure. ", "notes": ["No value is given where a run didn't converge or gave no result. That is so in HSE06 for F237 in charge 0 and N143 in charge 0.", "No value is given where the hole pulls an empty level under the filled ones, and draws electrons into it, which sudden photoemission need not do. That is so in r²SCAN and PBEsol for F237 in charge 0 and N143 in charge 0."], "conventions": "A shift is positive where the binding energy is higher, and counts from a layer's mean line in the clean stack: N 1s from that of the amorphous Si₄O₅N₂. A mean line is that of the layer's regular inner atoms, with their mean initial state and the mean screening of up to three of them. A shift's initial-state part is that of the core's Kohn–Sham level in the ground state, and its final-state part is the rest, which comes from how the hole is screened. Each binding energy is calculated as a difference from the same line in a gas, and put on an absolute scale by the measured F 1s at 694.23 eV in HF (as given in Huang, J. Chem. Theory Comput., 20, 7990, 2024) and N 1s at 405.56 eV in NH₃ (as given in Huang, J. Chem. Theory Comput., 20, 7990, 2024). A shift uses no measured value. The valence edge of Si is its bulk's, at the layer's middle in the clean stack, in each functional's own bands, and a crystal's includes spin–orbit coupling. Its distance from this cell's last filled level is our DFT code's, with r²SCAN's for PBEsol. A measurement from the Fermi level is higher by that level's height over the edge. An IAO charge is an atom's charge in our DFT code's intrinsic atomic orbitals, in HSE06, without the hole. Atoms keep their numbers in the clean stack. A depth counts from the plane that divides two layers, which an interface's own atoms can lie on either side of. Both interfaces are Si(001) under Si₄O₅N₂. Added atoms follow the last. A change is an atom's binding energy with the defect, less its own in the clean stack. Places in Å count from the defect's centre, with z across the layers.", "mean_lines_of_the_clean_stack": [{"line": "N 1s", "layer": "amorphous Si₄O₅N₂", "inner_atoms": 5, "of_which_a_hole_counts_in_the_mean": 3, "shift_eV": "the zero", "N 1s binding energy from the valence edge of Si, eV": {"HSE06": 397.67, "r²SCAN": 397.91, "PBEsol": 398.19}, "standard_deviation_of_their_initial_state_shifts_in_PBEsol_eV": 0.24, "slope_of_the_layer's_initial_state_shifts_along_z_in_PBEsol_eV_per_nm": -0.26, "part of the line that is screening by the other layers, in the continuum model, eV": -0.27}], "the_same_atoms_in_the_clean_stack": [{"atom": "N143", "place": "4.6 Å into the amorphous Si₄O₅N₂ from interface 2", "bonds_angstrom": {"H144": 1.01, "Si173": 1.713, "Si159": 1.726}, "bond_angles_degrees": [116, 118, 123], "iao_charge": -1.07, "N 1s shift, eV": {"HSE06": 0.48, "r²SCAN": 0.52, "PBEsol": 0.43}, "parts_of_PBEsol's_shift_eV": {"initial_state": 0.14, "final_state": 0.29}}, {"atom": "N133", "place": "1.9 Å into the amorphous Si₄O₅N₂ from interface 2", "bonds_angstrom": {"Si172": 1.716, "Si168": 1.722, "Si159": 1.726}, "bond_angles_degrees": [118, 120, 121], "iao_charge": -1.16, "N 1s shift, eV": {"HSE06": -0.16, "r²SCAN": -0.16, "PBEsol": -0.15}, "parts_of_PBEsol's_shift_eV": {"initial_state": 0.0, "final_state": -0.15}}], "with_the_defect": [{"charge": "0", "net_spin_moment_mu_B": 0, "Fermi levels at which our DFT code's HSE06 has it lowest of the charges that stayed at the defect, in eV over the valence edge of Si where that layer comes nearest, in a gap of 1.13 eV": [0.0, 1.13], "place": "5.0 Å into the amorphous Si₄O₅N₂ from interface 2", "new_bonds_angstrom": {"N143–F237": 1.43}, "atoms_with_a_hole": [{"atom": "F237", "which": "added", "place": "5.4 Å into the amorphous Si₄O₅N₂ from interface 2", "bonds_angstrom": {"N143": 1.43}, "iao_charge": -0.23}, {"atom": "N143", "which": "bonded to the added F", "place": "4.5 Å into the amorphous Si₄O₅N₂ from interface 2", "bonds_angstrom": {"F237": 1.43, "Si173": 1.747, "Si159": 1.753}, "bond_angles_degrees": [107, 111, 126], "iao_charge": -0.58}, {"atom": "N133", "which": "3.4 Å from the defect's centre", "place": "1.9 Å into the amorphous Si₄O₅N₂ from interface 2", "bonds_angstrom": {"Si159": 1.71, "Si172": 1.72, "Si168": 1.727}, "bond_angles_degrees": [118, 121, 121], "iao_charge": -1.16, "N 1s shift, eV": {"HSE06": 0.05, "r²SCAN": 0.05, "PBEsol": 0.05}, "parts_of_PBEsol's_shift_eV": {"initial_state": 0.21, "final_state": -0.16}, "change_eV": {"HSE06": 0.21, "r²SCAN": 0.21, "PBEsol": 0.2}, "parts_of_PBEsol's_change_eV": {"initial_state": 0.22, "final_state": -0.02}}], "near_atoms_angstrom": {"N143": [-0.53, -0.12, 0.46], "F237": [0.53, 0.13, -0.46], "Si173": [-1.96, 0.64, -0.19], "Si159": [0.05, -0.01, 2.11], "O208": [0.56, 1.5, 2.32], "N135": [-2.11, 0.33, -1.87], "O228": [1.18, -1.08, 2.53], "O204": [-2.11, 2.24, 0.12], "Si176": [-0.85, 0.14, -3.08], "O194": [1.94, 2.55, 0.45], "O191": [0.01, -1.28, -2.97], "O235": [-3.21, -0.02, 0.59], "N133": [-1.32, -0.33, 3.08], "Si166": [0.9, 2.94, 1.65], "O206": [0.06, 1.54, -3.23], "O217": [3.3, 0.47, 1.49], "O210": [-1.84, -2.82, 2.09], "Si170": [3.41, 1.95, 0.8], "O214": [-1.94, 2.31, 2.77]}, "PBEsol's initial-state changes of the near atoms' lines, with no hole, eV": {"N143 1s": 1.95, "Si173 2p": 0.14, "Si159 2p": 0.12, "O208 1s": 0.11, "N135 1s": 0.01, "O228 1s": 0.04, "O204 1s": 0.09, "Si176 2p": -0.04, "O194 1s": -0.01, "O191 1s": -0.23, "O235 1s": 0.2, "N133 1s": 0.22, "Si166 2p": 0.04, "O206 1s": -0.1, "O217 1s": 0.0, "O210 1s": -0.01, "Si170 2p": 0.01, "O214 1s": 0.1}}], "median minutes for one hole on 32 CPUs, with each functional starting from the last one's orbitals": {"PBEsol": 4.2, "r²SCAN": 5.5, "HSE06": 18.6}, "run_times": ["single points of the ground state in VASP, in PBEsol, then r²SCAN, then HSE06, 2 runs (236 atoms): 1,718 to 1,782 s each on 32 vCPUs (AMD EPYC, Intel Xeon).", "single points with a core hole in VASP, in PBEsol, then r²SCAN, then HSE06, 8 runs (236 atoms): 1,089 to 4,513 s each on 32 vCPUs (AMD EPYC, Intel Xeon)."]}